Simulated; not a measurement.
{"formula": "NaGaH3BP2O10", "space_group": "C2/c", "property": "Seebeck coefficient against doping and temperature", "of": {"carriers": "holes"}, "method": {"name": "Boltzmann equation at a constant relaxation time, on HSE06's bands with spin–orbit coupling, as our own script fitted them to its levels and r²SCAN's", "program": "The DFT code and BoltzTraP2 26.3.1", "known_error": "In our only tests with gaps over 1 eV in r²SCAN, on three oxides and TiCoSb, whose gaps reach 2.2 eV, it fell short of all 14 measured coefficients, typically by a third. Our checks add no k-points between the lines that a note describes, so a value can occasionally be off by several times what they show, above all where many bands cross near an edge, as in a supercell."}, "notes": ["Each mass is that of one parabolic band with as many holes and the same conductivity or Seebeck coefficient.", "The values without an axis are for grains of all orientations side by side. In so low a symmetry the axes are the conductivity's principal ones, which are found anew at each doping and temperature.", "While one sign of carrier conducts, the coefficient depends on how the relaxation time changes with energy, and not on its length. The second set of values has scattering in proportion to the density of states, which in doped crystals missed measurements by more, nearly always falling short, and sometimes had the wrong sign.", "Doping only moves the Fermi level in the static crystal's bands, which is crude at 10²¹ per cm³. Phonon drag and polarons are left out, and whether the crystal can be so doped or so heated isn't calculated.", "The remaining notes are on the crystal's structure and ground state.", "The gap in r²SCAN is typically 20 to 30% too narrow, by our tests."], "caution": "Some of these results are doubtful; see the notes after them.", "values": {"net_doping_per_cm3": [1e+18, 1e+19, 1e+20, 1e+21], "seebeck_coefficient_microvolt_per_K": {"300 K": [788, 589, 391, 196], "600 K": [855, 656, 458, 261], "900 K": [884, 686, 488, 289]}, "seebeck_coefficient_with_scattering_by_density_of_states_microvolt_per_K": {"300 K": [754, 555, 358, 169], "600 K": [845, 646, 448, 254], "900 K": [886, 688, 490, 293]}, "seebeck_coefficient_by_axis_microvolt_per_K": {"best conducting": {"300 K": [783, 585, 386, 188], "600 K": [844, 646, 447, 250], "900 K": [881, 683, 484, 287]}, "second": {"300 K": [787, 589, 390, 195], "600 K": [861, 663, 464, 268], "900 K": [888, 690, 491, 293]}, "third": {"300 K": [797, 598, 401, 212], "600 K": [864, 666, 467, 268], "900 K": [885, 686, 488, 288]}}, "conductivity_over_relaxation_time_1e18_per_ohm_m_s": {"300 K": [0.003, 0.03, 0.29, 2.7], "600 K": [0.002, 0.02, 0.2, 1.9], "900 K": [0.0016, 0.016, 0.16, 1.6]}, "conductivity_over_relaxation_time_by_axis_1e18_per_ohm_m_s": {"best conducting": {"300 K": [0.004, 0.04, 0.4, 3.6], "600 K": [0.0025, 0.025, 0.25, 2.4], "900 K": [0.002, 0.02, 0.2, 1.9]}, "second": {"300 K": [0.0028, 0.028, 0.28, 2.5], "600 K": [0.002, 0.02, 0.2, 1.9], "900 K": [0.0016, 0.016, 0.16, 1.6]}, "third": {"300 K": [0.0021, 0.021, 0.21, 1.9], "600 K": [0.0016, 0.016, 0.16, 1.5], "900 K": [0.0013, 0.013, 0.13, 1.2]}}, "fermi_level_below_the_valence_band_top_eV": {"300 K": [-0.18, -0.12, -0.06, 0.0], "600 K": [-0.42, -0.3, -0.18, -0.06], "900 K": [-0.67, -0.49, -0.31, -0.13]}, "conductivity_mass_in_electron_masses": {"300 K": [9.5, 9.5, 9.6, 11], "600 K": [14, 14, 14, 15], "900 K": [17, 17, 17, 18]}, "seebeck_mass_in_electron_masses": {"300 K": [9.8, 9.7, 9.7, 9.3], "600 K": [8.2, 8.2, 8.2, 8.0], "900 K": [6.9, 6.9, 6.9, 6.7]}, "highest_power_factor_over_relaxation_time_1e10_W_per_m_K2_s": {"300 K": 10, "600 K": 13, "900 K": 13}, "doping_at_that_power_factor_per_cm3": {"300 K": 1e+21, "600 K": 1e+21, "900 K": 1e+21}, "seebeck_coefficient_at_that_power_factor_microvolt_per_K": {"300 K": 196, "600 K": 261, "900 K": 289}, "gap_of_these_bands_eV": 7.31}, "structure": {"cell": {"a": 10.395, "b": 8.114, "c": 9.074, "beta": 116.5}, "sites": [["Na", "4e", 0, 0.1351, 0.25], ["Ga", "4c", 0.25, 0.25, 0], ["H", "4d", 0.25, 0.25, 0.5], ["H", "8f", -0.0099, 0.3181, 0.9272], ["B", "4e", 0, 0.5298, 0.25], ["P", "8f", 0.2224, 0.0666, 0.6778], ["O", "8f", 0.0621, 0.3703, 0.9013], ["O", "8f", 0.1108, 0.4205, 0.2484], ["O", "8f", 0.1619, 0.1995, 0.5413], ["O", "8f", 0.1719, 0.1064, 0.11], ["O", "8f", 0.1743, 0.0983, 0.8105]], "relaxed_in": "r²SCAN", "starting_structure": "a measured one from the Crystallography Open Database"}, "ground_state": {"method": "r²SCAN", "program": "dft", "energy_above_hull_meV_per_atom": 0, "magnetic_order": "none"}, "notes_on_the_results": {"notes": ["The holes are so heavy that they may hop rather than move in bands, which the calculation assumes.", "The bands are r²SCAN's, corrected by a fit to HSE06's own levels at 36 k-points. Near the edges the fit misses a point that is left out of it by about 5 meV, on average.", "The bands have a gap of 7.31 eV, against a gap of 6.08 eV in r²SCAN with spin–orbit coupling.", "Within 0.3 eV of their top, the valence bands have maxima at a point near k = (0.87, 0, −0.27) (2 valleys), at the zone-boundary point k = (1, 0, −0.5) (one valley, 0.03 eV lower), at a point near k = (0.02, 0.58, −0.5) (2 valleys, 0.11 eV lower) and at the zone-boundary point k = (1, 0, 0) (one valley, 0.23 eV lower). Here k is in the reciprocal axes of the conventional cell. Valleys with a barrier of under 15 meV between them count as one. Where two bands cross, the interpolation can make the crossing look like a valley.", "The sums count the calculated bands' states within 1.2 eV of the band edges, with BoltzTraP2's limit on the Fermi function's argument (fd._FD_XMAX) set to 60. For the second set, our script finds the mean squared velocity at each energy in bins of 0.005 meV, on up to eight randomly shifted k-meshes.", "BoltzTraP2 interpolated the bands from 787 k-points that symmetry leaves distinct, and misses further points near the edges by about 1 meV. The crystal's lattice planes lie up to 8.1 Å apart, so each k-point near a band edge was put on a line of 16 across the zone, at right angles to those planes. As a check, the sums were repeated with lines of half as many, and with a Fourier series that is smoother from one line to the next, each time with other random shifts. That changes the given tables of Seebeck coefficients and conductivities by 3% or less, with a coefficient's size taken as at least 86 μV/K and at most 500.", "The highest power factor is sought among the dopings of 10¹⁷ to 10²¹ per cm³ that give the coefficient the carriers' own sign, and leave the Fermi level within 0.5 eV of the gap. At 300, 600 and 900 K it is still rising at one of those limits.", "The remaining notes are on the crystal's structure and ground state.", "Learned potentials relaxed some other structures of this formula and put them higher, and DFT didn't calculate them, so one may still be lower."]}, "run_times": {"this_property": ["r²SCAN+SOC single point with band energies, 5 runs (36 atoms, 32 k-points): from 13 s (bands at 8 k-points) to 69 s (bands at 77 k-points) on 16 vCPUs, summing to 2.9 min.", "Gaussian-process model of a hybrid's correction to the bands, 3 runs: 1 to 2 s each on 4 vCPUs (AMD EPYC), summing to 5 s.", "HSE06+SOC single point with band energies, 4 runs (36 atoms, 12 k-points, light settings): from 58 s to 5.0 min (both of those: bands at 9 k-points) on 32 vCPUs, summing to 12 min.", "r²SCAN+SOC single point with band energies, 9 runs (36 atoms, 32 k-points): from 68 s to 3.3 min (both of those: bands at 77 k-points) on 16 vCPUs (Intel Xeon), summing to 21 min.", "BoltzTraP2, band interpolation and Boltzmann transport, 3 runs (36 atoms, 16 bands): from 40 s (399 irreducible k-points) to 49 s (787 irreducible k-points) on 4 vCPUs (Intel Xeon), summing to 2.2 min.", "BoltzTraP2, band interpolation and search for valleys (36 atoms, 16 bands, 103 irreducible k-points): 3 s on 4 vCPUs (Intel Xeon).", "Together these used 13 vCPU-hours."]}}